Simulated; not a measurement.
{"formula": "Pd4Zn3In", "space_group": "R-3m", "property": "electric field gradients and quadrupole couplings", "method": {"name": "r²SCAN", "program": "dft", "known_error": "In our tests on 74 crystals, 83 quadrupole couplings of various elements lay typically 10% from the measured ones, and within 25% four times in five, though small ones can be far off."}, "notes": ["The gradients are for atoms at rest. Vzz is the tensor's principal value of largest size. A coupling is the size of eQVzz/h, for the isotope's tabulated quadrupole moment Q (Stone, IAEA, INDC(NDS)-0833, 2021). A site's number counts its element's sites in the structure's order.", "Spin–orbit coupling is left out, which can move the gradients at and beside In. In our tests it moved some heavy elements' by next to nothing, and Bi's in Bi₂Se₃ by over half."], "caution": "Some of these results are doubtful; see the notes after them.", "values": {"sites": {"Pd1": {"Vzz_1e21_V_per_m2": null}, "Pd2": {"Vzz_1e21_V_per_m2": null}, "Zn1": {"Vzz_1e21_V_per_m2": -0.86, "asymmetry": 0.0, "isotope": "67Zn", "quadrupole_coupling_size_MHz": 2.53, "highest_NQR_line_MHz": 0.759}, "Zn2": {"Vzz_1e21_V_per_m2": 1.12, "asymmetry": 0.0, "isotope": "67Zn", "quadrupole_coupling_size_MHz": 3.29, "highest_NQR_line_MHz": 0.988}, "In": {"Vzz_1e21_V_per_m2": -1.47, "asymmetry": 0.0, "Vzz_axis": "along c (towards a neighbouring Pd)", "isotope": "115In", "quadrupole_coupling_size_MHz": 27.5, "highest_NQR_line_MHz": 4.58}}}, "structure": {"cell": {"a": 4.361, "c": 21.67}, "sites": [["Pd", "6c", 0, 0, 0.1191], ["Pd", "6c", 0, 0, 0.3725], ["Zn", "3a", 0, 0, 0], ["Zn", "6c", 0, 0, 0.2518], ["In", "3b", 0, 0, 0.5]], "relaxed_in": "r²SCAN", "starting_structure": "a calculated one from the Alexandria database"}, "ground_state": {"method": "r²SCAN", "program": "dft", "energy_above_hull_meV_per_atom": 32, "magnetic_order": "none"}, "notes_on_the_results": {"notes": ["In 10²¹ V/m², Vzz comes out as under 0.005 in size at Pd1 and +0.25 (asymmetry 0.00) at Pd2. That isn't given as a value, since it changes much with the k-points.", "At In, a coarser mesh of k-points changes the gradient by 11%.", "By Löwdin's projections, In's p orbital along the axis of Vzz holds 0.93 electrons, and the two across it 0.87 each on average. These counts move charge from anions to cations, so they compare only between sites with like neighbours, and to about 0.03 electron. In our tests an imbalance of under 0.2 electron followed the gradient poorly.", "At Zn1 and Zn2, a coarser mesh of k-points may change the gradient by up to a quarter, or by 0.04 × 10²¹ V/m² where it is small."]}, "run_times": {"this_property": ["r²SCAN single point with electric field gradients, 2 runs (8 atoms): 10 s (1,728 k-points) and 21 s (4,000 k-points) on 16 vCPUs (AMD EPYC).", "r²SCAN single point (8 atoms, 864 k-points): 29 s on 4 vCPUs (AMD EPYC).", "Together these used 10 vCPU-minutes."]}}